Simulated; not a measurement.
{"formula": "Ca2Cu5Au12", "space_group": "R-3m", "property": "Mössbauer parameters", "of": {"nucleus": "197Au"}, "method": {"name": "r²SCAN", "program": "dft", "known_error": "Those of linear gold(I) were 11 to 38% too small, and those of square-planar gold(III) up to 1.9 mm/s off, most of all where the measured one is near zero."}, "notes": ["Spin–orbit coupling is left out, which can move the gradients at and beside Au. In our tests it moved some heavy elements' by next to nothing, and Bi's in Bi₂Se₃ by over half.", "Where the asymmetry is near 1, the signs and Vzz's axis say little."], "values": {"sites": {"Au1": {"isomer_shift_mm_per_s": null, "quadrupole_splitting_mm_per_s": -1.73, "Vzz_1e21_V_per_m2": -16.3, "asymmetry": 0.11, "Vzz_axis": "along c"}, "Au2": {"isomer_shift_mm_per_s": null, "quadrupole_splitting_mm_per_s": 2.53, "Vzz_1e21_V_per_m2": 21.5, "asymmetry": 0.84, "Vzz_axis": "at 65° to its shortest bond (to Cu)"}}}, "structure": {"cell": {"a": 9.215, "c": 13.81}, "sites": [["Ca", "6c", 0, 0, 0.3406], ["Cu", "6c", 0, 0, 0.0922], ["Cu", "9d", 0.5, 0, 0.5], ["Au", "18f", 0.3039, 0, 0], ["Au", "18h", 0.1554, 0.8446, 0.1797]], "relaxed_in": "r²SCAN", "starting_structure": "a calculated one from the Alexandria database"}, "ground_state": {"method": "r²SCAN", "program": "dft", "energy_above_hull_meV_per_atom": 44, "magnetic_order": "none"}, "notes_on_the_results": {"notes": ["The parameters are for atoms at rest. Velocities are for the γ ray of 77.3 keV. The splitting has the sign of eQVzz, for the ground level's tabulated quadrupole moment Q of +547 mb (Stone, IAEA, INDC(NDS)-0833, 2021). A site's number counts its element's sites in the structure's order.", "At Au1 the isomer shift comes out as +1.63 mm/s.", "At Au2 the isomer shift comes out as +1.79 mm/s.", "By Löwdin's projections in the DFT code, Au1's d orbitals hold 9.76 electrons, and dxy + dx²−y² − (dxz + dyz)/2 − dz² is +0.02, with z along the axis of Vzz; Au2's d orbitals hold 9.74 electrons, and dxy + dx²−y² − (dxz + dyz)/2 − dz² is −0.03, with z along the axis of Vzz. These counts move charge from anions to cations, so they compare only between sites with like neighbours, and to about 0.03 electron. A positive imbalance makes Vzz more positive, but uneven p orbitals, which aren't counted, often outweigh it.", "The isomer shift is against a source in Pt, from the density at the nucleus by a straight line that is fitted to the measured shifts of 12 sites. It misses those by nearly a fifth of their range, so the shift isn't given as a value."]}, "run_times": {"this_property": ["r²SCAN single point with electric field gradients (19 atoms, 9×9×9 k-mesh): 3.7 min on 4 vCPUs (Intel Xeon).", "r²SCAN single point with electric field gradients on a coarser k-mesh as a check (19 atoms, 7×7×7 k-mesh): 84 s on 4 vCPUs (Intel Xeon).", "r²SCAN single point (19 atoms, 7×7×7 k-mesh): 57 s on 16 vCPUs (Intel Xeon).", "Together these used 36 vCPU-minutes."]}}